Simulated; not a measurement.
{"formula": "Ca3ZnCoO6", "space_group": "C2/c", "property": "pair of antisites", "of": {"defect": "Ca and Zn on each other's sites", "charge": 0}, "method": {"name": "r²SCAN+U (U = 2.3 eV on Co) supercell, relaxed in a fixed cell", "program": "dft", "known_error": "It wasn't checked against measurement; in our tests larger cells changed it by up to 0.52 eV, and may change it by more where the two atoms aren't neighbours or leave their sites."}, "notes": ["Two nearby atoms of unlike elements, from among Ca, Co and Zn, were exchanged in an antiferromagnetic supercell of 88 atoms that repeats every 10.6 Å, and all atoms were relaxed in the fixed cell.", "Only the neutral defect was calculated, though in a crystal with a gap a charged one may cost less.", "An element's sites are numbered in the order in which the structure lists them.", "The remaining notes are on the crystal's structure and ground state.", "The crystal's structure is within 0.1 Å of space group R-3c.", "In our tests on oxides, the gap in r²SCAN with a U missed measured ones by 0.5 eV on average, and was about as often too wide as too narrow.", "r²SCAN+U can choose the wrong magnetic order, or give one to a crystal that really has none.", "With a U, an order of the d orbitals can distort a crystal far more than it really does."], "caution": "Some of these results are doubtful; see the notes after them.", "structure": {"cell": {"a": 8.734, "b": 9.015, "c": 6.344, "beta": 92.37}, "sites": [["Ca", "4e", 0, 0.1152, 0.25], ["Ca", "8f", 0.1832, 0.4322, 0.3848], ["Zn", "4e", 0, 0.7474, 0.25], ["Co", "4c", 0.25, 0.25, 0], ["O", "8f", 0.0677, 0.3517, 0.0486], ["O", "8f", 0.1301, 0.0852, 0.9197], ["O", "8f", 0.2294, 0.3152, 0.7141]], "relaxed_in": "r²SCAN+U (U = 2.3 eV on Co)", "starting_structure": "a guess, made by putting other elements into another crystal's structure, and relaxing or resizing it with learned potentials"}, "values": {"energy_to_exchange_two_nearby_atoms_eV": 1.73}, "ground_state": {"method": "r²SCAN+U", "program": "dft", "energy_above_hull_meV_per_atom": 3, "magnetic_order": "antiferromagnetic"}, "notes_on_the_results": {"notes": ["The cheapest pair is Ca1–Zn (3.40 Å), whose exchange takes 1.73 eV.", "The mean distance to the atoms that were nearest to each site goes from 2.46 to 2.45 Å with Zn on Ca1's site (8 O, which end at 2.03 to 3.04 Å) and from 2.14 to 2.25 Å with Ca on Zn's site (6 O). Those atoms are each site's nearest before the swap, and needn't be so afterwards. The distances that shorten by 0.4 Å or more, to under 3.6 Å, are 2 O–Zn from 2.44 to 2.03 Å.", "The crystal's gap in r²SCAN+U is 1.56 eV, and the swap leaves no level deep in it, and no free electrons or holes.", "With a U, electrons can settle in several states. Those beside the swap weren't fully searched, and no start moved an electron between atoms, so a lower state may have been missed.", "A learned potential (PET-OMat) gave DFT its first guesses, and found no other low minimum by pushing the atoms around this pair, leaving aside any in which it goes back. Also relaxed: Ca2–Zn (3.37 Å), 0.01 eV higher; Ca2–Zn (3.35 Å), 0.01 eV higher; Ca1–Zn (3.32 Å), 0.08 eV higher; Ca2–Zn (3.29 Å), 0.11 eV higher; Co–Zn (2.65 Å), 0.13 eV higher. Further pairs were relaxed only with that potential, which puts Ca2–Co (3.01 Å), Ca2–Co (3.02 Å) and Ca1–Co (3.01 Å) higher, though it can misrank them.", "The remaining notes are on the crystal's structure and ground state.", "The crystal's relaxation began in space group R-3c with 22 atoms in the primitive cell, and didn't keep that symmetry."]}, "run_times": {"this_property": ["The learned potential PET-OMat, relaxations of a supercell with an antisite pair (88 atoms, 9 defect positions): 67 s on 16 vCPUs (Intel Xeon).", "r²SCAN+U relaxation in a fixed cell, 8 runs (88 atoms, 6 k-points, spin-polarised): from 90 s to 4.6 min (both of those: 5 steps) on 16 vCPUs, summing to 25 min.", "r²SCAN+U single point, 8 runs (spin-polarised): from 22 s (22 atoms, 108 k-points) to 6.8 min (88 atoms, 3×3×3 k-mesh) on 16 vCPUs, summing to 29 min.", "r²SCAN+U single point (22 atoms, 24 k-points, spin-polarised): 32 s on 4 vCPUs (Intel Xeon).", "Together these used 15 vCPU-hours.", "Its runs, timed or not, include those on the perfect crystal."]}}